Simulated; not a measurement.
{"formula": "La3AgSn2", "space_group": "Pnma", "property": "electric field gradients and quadrupole couplings", "method": {"name": "r²SCAN", "program": "dft", "known_error": "In our tests on 74 crystals, none a known magnet or with a U, 83 quadrupole couplings lay typically 10% from the measured ones, but small ones can be far off, and in four salts with nearly degenerate d orbitals Fe's Mössbauer splittings were mostly 1.6 to 3 times too large."}, "notes": ["The gradients are for atoms at rest. Vzz is the tensor's principal value of largest size. A coupling is the size of eQVzz/h, for the isotope's tabulated quadrupole moment Q (Stone, IAEA, INDC(NDS)-0833, 2021). A site's number counts its element's sites in the structure's order.", "Spin–orbit coupling is left out, which can move the gradients at and beside Sn. In our tests it moved some heavy elements' by next to nothing, and Bi's in Bi₂Se₃ by over half.", "The gradients are those of the magnetic state, whose order, uneven filling of the orbitals or slight distortion can give a site a gradient or an asymmetry that the structure's symmetry forbids. Where it makes a site's atoms differ, the largest is given. An NQR line leaves out the hyperfine field of that order, which would split it.", "The remaining notes are on the crystal's structure and ground state.", "r²SCAN can give a metal moments that are too large, or that the real one lacks, and can choose the wrong order."], "caution": "Some of these results are doubtful; see the notes after them.", "structure": {"cell": {"a": 12.904, "b": 4.713, "c": 12.439}, "sites": [["La", "4c", 0.0487, 0.25, 0.1252], ["La", "4c", 0.2128, 0.25, 0.806], ["La", "4c", 0.371, 0.25, 0.066], ["Ag", "4c", 0.1273, 0.25, 0.3757], ["Sn", "4c", 0.3104, 0.25, 0.5057], ["Sn", "4c", 0.4833, 0.25, 0.8183]], "relaxed_in": "r²SCAN", "starting_structure": "a calculated one from the Alexandria database"}, "values": {"sites": {"La1": {"Vzz_1e21_V_per_m2": 3.86, "asymmetry": 0.7, "Vzz_axis": "towards a neighbouring Sn", "isotope": "139La", "quadrupole_coupling_size_MHz": 19.2, "highest_NQR_line_MHz": 3.9}, "La2": {"Vzz_1e21_V_per_m2": -4.58, "asymmetry": 0.49, "Vzz_axis": "at 47° to its shortest bond (to Ag)", "isotope": "139La", "quadrupole_coupling_size_MHz": 22.8, "highest_NQR_line_MHz": 4.77}, "La3": {"Vzz_1e21_V_per_m2": 7.08, "asymmetry": 0.19, "Vzz_axis": "towards a neighbouring Sn", "isotope": "139La", "quadrupole_coupling_size_MHz": 35.3, "highest_NQR_line_MHz": 7.53}, "Ag": {"Vzz_1e21_V_per_m2": 13.7, "asymmetry": 0.01}, "Sn1": {"Vzz_1e21_V_per_m2": 8.99, "asymmetry": 0.92}, "Sn2": {"Vzz_1e21_V_per_m2": 6.18, "asymmetry": 0.55}}}, "ground_state": {"method": "r²SCAN", "program": "dft", "energy_above_hull_meV_per_atom": 25, "magnetic_order": "ferromagnetic"}, "notes_on_the_results": {"notes": ["At Ag, Sn1 and Sn2, a coarser mesh of k-points may change the gradient by up to a quarter, or by 0.04 × 10²¹ V/m² where it is small.", "Where the asymmetry is near 1, Vzz's sign and axis say little."]}, "run_times": {"this_property": ["r²SCAN single point with electric field gradients, 2 runs (24 atoms, spin-polarised): 2.4 min (126 k-points) and 6.7 min (264 k-points) on 16 vCPUs (Intel Xeon)."]}}